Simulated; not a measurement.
{"formula": "Ba4Ru3O10", "space_group": "Cmce", "property": "relaxed structure and ground state", "method": {"name": "revPBE", "program": "dft", "in_general": "The crystal is relaxed with density functional theory in a plane-wave PAW code, using revPBE, a GGA functional, with spin. DFT starts from a learned potential's guess (PET-MAD or PET-OMat) where that lies near the starting structure, and from the starting structure too where the guess goes far. A few collinear magnetic orders are tried wherever a moment survives, and the relaxation keeps the starting symmetry unless such an order lowers it. All this is at 0 K, for perfectly ordered crystals, without zero-point energy, spin–orbit coupling, a Hubbard U or long-range dispersion forces."}, "structure": {"cell": {"a": 5.858, "b": 13.395, "c": 13.386}, "sites": [["Ba", "8f", 0, 0.0356, 0.3602], ["Ba", "8f", 0, 0.2399, 0.1113], ["Ru", "4a", 0, 0, 0], ["Ru", "8f", 0, 0.1232, 0.8498], ["O", "8e", 0.25, 0.3795, 0.25], ["O", "8f", 0, 0.0357, 0.1508], ["O", "8f", 0, 0.2316, 0.3517], ["O", "16g", 0.2276, 0.1102, 0.9627]], "relaxed_in": "revPBE", "starting_structure": "a calculated one from the Materials Project", "before_relaxation": {"space_group": "Cmce", "cell": {"a": 5.823, "b": 13.325, "c": 13.107}, "sites": [["Ba", "8f", 0, 0.0352, 0.3616], ["Ba", "8f", 0, 0.2403, 0.1118], ["Ru", "4a", 0, 0, 0], ["Ru", "8f", 0, 0.1233, 0.8515], ["O", "8e", 0.25, 0.3796, 0.25], ["O", "8f", 0, 0.034, 0.1518], ["O", "8f", 0, 0.2334, 0.353], ["O", "16g", 0.2308, 0.1099, 0.9651]]}}, "values": {"volume_Å3_per_atom": 15.45, "density_g_per_cm3": 6.4, "formation_energy_eV_per_atom": -1.766, "band_gap_eV": 0.18, "least_direct_gap_eV": 0.23, "magnetic_order": "antiferromagnetic", "net_spin_moment_μB_per_formula_unit": 0.0, "largest_atomic_spin_moment_μB": 0.87}, "notes_on_the_results": {"notes": ["Relaxed Ba₄Ru₃O₁₀: space group Cmce, 34 atoms in the primitive cell, 15.45 Å³ per atom, 6.40 g/cm³", "Neighbours: Ba1 has 10 O at 2.63 to 3.03 Å. Ba2 has 10 O at 2.75 to 3.22 Å [1 more O at 3.50 Å]. Ru1 has 6 O (4 at 2.05 and 2 at 2.07 Å) [RuO₆ octahedron, angles 81 to 99°]. Ru2 has 6 O at 1.95 to 2.13 Å [RuO₆ octahedron, angles 82 to 95°]. O1 has 2 Ru at 1.98 Å (178° apart) and 4 Ba (2 at 2.95 and 2 at 3.01 Å). O2 and O4 have 2 Ru at 2.02 to 2.13 Å (76 to 79° apart) and 4 Ba at 2.75 to 3.03 Å. O3 has 1 Ru at 1.95 Å and 4 Ba (1 at 2.63, 2 at 2.97 and 1 at 3.22 Å). The shortest Ru–Ru distance is 2.60 Å, Ba–Ru 3.50 Å and Ba–Ba 3.86 Å.", "Formation energy: −1.766 eV per atom, from bcc Ba (space group Im-3m), hcp Ru (space group P6_3/mmc) and O₂ molecules.", "Magnetism: antiferromagnetic, with no net moment. Spins are opposed in all of the Ru2–Ru2 pairs at 3.96 Å and in all at 5.20 Å. The spins form alternating (001) layers, 2.7 to 4.0 Å apart. The pairs that O bridges at over 140° are Ru–O–Ru at 3.96 Å (178°), all opposed. The moments within atomic spheres, whose radii are about 0.4 of each atom's shortest bond and so grow with it, are Ru2 ±0.87, O2 ±0.05, O3 ±0.14, O4 ±0.06 μB.", "This is the lowest state found from 20 collinear starts. On the structure relaxed from parallel spins, rougher runs with fewer k-points give the states these energies in meV per magnetic atom, by the share of pairs that are opposed: this order (all of Ru2–Ru2 at 3.96 Å, all at 5.17 Å and all at 6.06 Å), −23; half of Ru2–Ru2 at 3.96 Å, all at 5.17 Å and all at 6.06 Å, −8.0; half of Ru1–Ru2 at 2.58 Å, none of Ru2–Ru2 at 3.96 Å, all at 5.17 Å and all at 6.06 Å, −4.6; all of Ru1–Ru2 at 2.58 Å, none of Ru2–Ru2 at 3.96 Å, none at 5.17 Å and none at 6.06 Å, 0. With each relaxed and with the full k-points, this state lies 34 meV per magnetic atom below the state that parallel spins led to. Some spins of a parallel start turned over by themselves, so there is no relaxed parallel state to compare with. One of the rougher runs did end with its spins parallel, at −0.8 on the list's scale. The list leaves out further states, from −4.0 up. The atoms that count as magnetic here are 2/3 of the Ru.", "Band gap (revPBE): 0.18 eV, indirect, from a point near k = (0.27, 0.95, 0) to a point near k = (0.43, 0, 0). The least direct gap is 0.23 eV, at a point near k = (0.4, 0, 0). Here k is in the reciprocal axes of the conventional cell."]}, "run_times": {"this_calculation": ["The learned potential PET-MAD, first guess at the structure, which DFT may not use (34 atoms): 12 s on 4 vCPUs (AMD EPYC).", "revPBE single point, 2 runs (34 atoms): 31 s (48 k-points, light settings) and 78 s (24 k-points, spin-polarised) on 4 vCPUs (Intel Xeon).", "revPBE single point, 23 runs (spin-polarised): from 9 s to 1.7 min (both of those: 34 atoms, 48 k-points, light settings) on 16 vCPUs, summing to 15 min.", "revPBE relaxation, 5 runs (spin-polarised): from 46 s (34 atoms, 48 k-points, 7 steps) to 2.4 min (34 atoms, 80 k-points, 2 steps) on 16 vCPUs, summing to 8.9 min.", "revPBE single point with band energies, 2 runs (34 atoms, 180 k-points, spin-polarised): 1.9 min (bands at 72 k-points) and 5.4 min (bands at 29 k-points) on 16 vCPUs.", "Together these used 8.4 vCPU-hours."]}}